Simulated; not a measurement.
{"title": "Diffusion of Rh through ordered TiTaN₂, by N vacancies", "series": ["Guests in ordered TiTaN₂, on the N site", "Rh in conducting nitrides, on a non-metal's site"], "method": "Plane-wave PAW DFT in our DFT code, in a neutral periodic cell of the ideal crystal, of fixed size, at 0 K, with no zero-point energy or spin–orbit coupling. The learned potential PET-OMat-S 1.0 proposed starting structures, and gives none of the values. r²SCAN relaxed them with quicker settings: a 2×2×2 k-mesh, a smearing of 0.2 eV, coarser grids, larger cores for a host's late metals, and plane waves that fade out around 390 eV. r²SCAN's energies are single points at those structures, on a 6×6×6 mesh (interpolated from a coarser one) with that cutoff at 510 eV and a search for lower electronic and magnetic states, and are extrapolated from a smearing of 0.1 eV to none. PBEsol, RPBE and optB86b-vdW gave single points on the coarse mesh, with spin only where r²SCAN has moments and with those structures stretched to each one's own lattice, and take r²SCAN's correction for the mesh. Tantalum has 13 valence electrons.", "search": "The potential found 21 forms and tried 89 paths between them. r²SCAN then made 19 relaxations, screened the saddles that could matter by single points, and made 15 climbing-image elastic bands, from bent starts. No saddle's vibrations were calculated. The search allows one vacancy, within 5.5 Å of the guest, and at most one host atom on a wrong site, so it leaves out clusters of vacancies. This is diffusion through the perfect lattice, while in a real film grain boundaries are often much faster.", "definitions": "The migration barrier is the highest saddle of the lowest path found on which the guest can travel without end, over the defect's lowest form. The pair has to travel as a whole, so the vacancy must also get round the guest, or leave it and come back. A binding energy is positive where the two attract. The activation energies are the highest saddle over the lone guest on its site, with and without the cost of making the vacancy, and hold at low temperature while few guests are paired. But where a vacancy costs less than the binding energy, most guests on these sites are paired in equilibrium, so the one with equilibrium vacancies counts from the pair, and equals the migration barrier. Clusters aren't allowed for. A guest that prefers another sort of site has to pay that difference too. A removed host atom joins its own pure element (hexagonal close-packed Ti; body-centred cubic Ta; N₂ gas), so energies for different sites aren't for one equilibrium. A relaxation volume is by how much the defect would swell the crystal at a fixed shape (which the bulk modulus also assumes), and directions are on the conventional cell's three axes.", "known_errors": "Against measurements, the main method's activation energies with equilibrium vacancies, taken at a pure element's chemical potential or midway between the two and not at these records' narrower limits, were 51% off on average (2.25 eV, and at worst 101% too high, for Mo in MoSi₂) for 10 cases in TiC, ZrC, NbC, NiAl, MoSi₂, TiSi₂, CoSi₂ and TiN, and 9 were too high. That misses our mark for the values. The other functionals erred alike. The cell's size and the search's limits explain a part. The rest, which wasn't tested, is probably that real samples are off stoichiometry, and diffuse by clusters of defects or along boundaries. So diffusion in a real film may be many decades faster. The barrier wasn't checked apart from the other terms. In tests, a final mesh 1.6 times as dense moved 9 barriers by 0.01 eV on average (0.4% of their size, and 0.03 eV at most), and 21 vacancies' formation energies by 0.03 eV on average (1.4% of their size, and 0.13 eV at most). Cells of twice the size moved 14 barriers by 0.09 eV on average (3.0% of their size, and 0.39 eV at most), and 12 vacancies' formation energies by 0.07 eV on average (2.3% of their size, and 0.29 eV at most). VASP in our DFT code's place moved 7 barriers by 0.01 eV on average (0.3% of their size, and 0.02 eV at most), and 4 vacancies' formation energies by 0.01 eV on average (0.3% of their size, and 0.02 eV at most). The search can miss a lower path or form. Of 53 routes that a test searched again, twice as hard and with other potentials, 4 ended with a saddle or a resting form over 0.1 eV lower, and 2 with one that much higher, by up to 23% of the barrier. Binding energies are less sure in proportion. The denser mesh moved 7 of them by 0.03 eV on average (9% of their size, and 0.06 eV at most), and the larger cells moved 10 by 0.04 eV (10%, and 0.14 eV at most).", "host": {"name": "ordered TiTaN₂", "structure": "rock salt with its two metals in the γ-LiFeO₂ order, as a model of the random alloy", "space_group": "I4_1/amd (141)", "r²SCAN lattice constants, Å": [4.319, 4.319, 8.647], "r²SCAN bulk modulus, GPa": 322, "supercell": "128 sites, at least 12.22 Å from their images", "formation energy, eV per atom": {"r²SCAN": -1.5, "PBEsol": -1.53, "RPBE": -1.12, "optB86b-vdW": -1.53}, "r²SCAN mean Bader charges, e": {"Ti": 1.74, "Ta": 2.06, "N": -1.9}}, "values": {"migration barrier, eV": {"r²SCAN": 2.58, "PBEsol": 2.73, "RPBE": 2.4, "optB86b-vdW": 2.67}, "vacancy's formation energy, eV": {"against pure N": {"r²SCAN": 1.84, "PBEsol": 2.62, "RPBE": 1.51, "optB86b-vdW": 2.46}}, "activation energy with equilibrium vacancies, eV": {"against pure N": {"r²SCAN": 4.12, "PBEsol": 4.68, "RPBE": 3.45, "optB86b-vdW": 4.59}}, "binding energy of the lowest pair, eV": {"r²SCAN": 0.3, "PBEsol": 0.68, "RPBE": 0.45, "optB86b-vdW": 0.54}, "activation energy at a fixed concentration of vacancies, eV": {"r²SCAN": 2.28, "PBEsol": 2.05, "RPBE": 1.95, "optB86b-vdW": 2.13}, "r²SCAN binding energy of a pair 5.29 Å apart, partly with the quicker settings, eV": 0.0, "the path's highest hop that moves the guest": {"in which": "the guest moves 2.01 Å", "its top over the lowest pair, eV": {"r²SCAN": 1.21, "PBEsol": 1.21, "RPBE": 1.1, "optB86b-vdW": 1.24}}, "directions": "That barrier is for travel in all three dimensions.", "agreement": "r²SCAN, PBEsol, RPBE and optB86b-vdW put the migration barrier from 2.40 to 2.73 eV, a spread of 13% of r²SCAN's value."}, "rates": {"about": "Each is log₁₀ of a rate in s⁻¹, as ν exp(−E/kT) with that functional's energy. ν is 17 THz, the frequency in a sine-shaped well of the limiting hop's r²SCAN height, length and mass. That leaves out the entropy and the number of equivalent hops, which can add two or more decades, and an error of 0.1 eV is 0.75 decades at 400 °C.", "one pair's passages over the highest saddle": {"100 °C": {"r²SCAN": -21.6, "PBEsol": -23.7, "RPBE": -19.2, "optB86b-vdW": -22.9}, "400 °C": {"r²SCAN": -6.1, "PBEsol": -7.2, "RPBE": -4.7, "optB86b-vdW": -6.8}, "800 °C": {"r²SCAN": 1.1, "PBEsol": 0.4, "RPBE": 2.0, "optB86b-vdW": 0.7}}}, "the lowest form, in r²SCAN": {"form": "The guest is on a site of N, 0.51 Å from its centre. Empty site: N (2.5 Å from the guest).", "guest's nearest atoms' distances, Å": {"Ti": [2.22, 2.25, 2.66], "Ta": [2.43, 2.43, 2.68], "N": [2.88, 2.88]}, "guest's Bader charge, e": -1.55, "guest's Bader volume, Å³": 17.9, "guest's moment, μB": 0.0, "relaxation volume, Å³": 12.0, "atoms around the guest (x y z from it, Å)": "Ti 0.00 0.53 2.15; Ti 0.00 -2.17 -0.60; Ta 2.35 0.41 -0.49; Ta -2.35 0.41 -0.49; Ti 0.00 2.62 -0.43; Ta 0.00 0.41 -2.65; N 2.20 0.39 1.81; N -2.20 0.39 1.81; N 2.21 -1.83 -0.45; N -2.21 -1.84 -0.45; Ta 1.85 -1.75 1.71; Ta -1.85 -1.75 1.71; N 0.00 2.57 1.80; N 0.00 -1.84 -2.60; N 2.16 2.52 -0.38; N -2.16 2.52 -0.38; N 2.14 0.33 -2.61; N -2.14 0.33 -2.62"}, "the highest saddle, in r²SCAN": {"on a hop in which": "an atom of N moves 1.7 Å", "guest's nearest atoms' distances, Å": {"N": [2.11], "Ti": [2.29, 2.3, 2.63], "Ta": [2.39, 2.57]}, "guest's Bader charge, e": -1.25, "guest's Bader volume, Å³": 17.5, "guest's moment, μB": 0.0, "relaxation volume, Å³": 17.0, "atoms around the guest (x y z from it, Å)": "N 0.38 -0.90 1.87; Ti -0.57 0.74 2.09; Ti -0.23 -2.14 -0.80; Ta 2.22 0.45 -0.76; Ta -2.46 0.29 -0.66; Ti -0.24 2.54 -0.64; N 2.02 -1.84 -0.69; Ta -0.23 0.35 -2.82; N -2.50 0.36 1.63; N -2.40 -1.85 -0.66; N -0.26 2.66 1.61; Ta 2.00 -1.92 1.45; Ta -2.11 -1.81 1.51; N 1.95 2.52 -0.64; N -0.21 -1.87 -2.79; N -2.35 2.42 -0.62; Ta 1.95 2.39 1.56; N 1.95 0.28 -2.84"}, "path": {"about": "Energies here are r²SCAN's with the quicker settings, over form A, which is the lowest with the final ones. These hops can be repeated without end, and each round advances the guest by 2.16 Å along [0 1 0] on average.", "forms": {"A": {"energy, eV": 0.0, "form": "The guest is on a site of N, 0.51 Å from its centre. Empty site: N (2.5 Å from the guest)."}, "B": {"energy, eV": 2.26, "form": "The guest lies off the sites, 0.83 Å from the nearest. Empty or shared sites: N (0.8 Å from the guest), Ti (1.5 Å from the guest), N (2.3 Å from the guest), N (2.4 Å from the guest). An atom of N (2.2 Å from the guest) lies off the sites, 1.93 Å from an atom of Ti. An atom of Ti (2.3 Å from the guest) lies off the sites, 1.93 Å from an atom of N."}, "C": {"energy, eV": 0.26, "form": "The guest is on a site of N, 0.4 Å from its centre. Empty site: N (2.7 Å from the guest)."}}, "hops": [{"from": "A", "to": "B", "in which": "an atom of N moves 1.62 Å", "top, eV": 2.53}, {"from": "B", "to": "C", "in which": "an atom of N moves 1.7 Å", "top, eV": 2.55}, {"from": "C", "to": "B", "in which": "an atom of N moves 1.7 Å", "top, eV": 2.55}, {"from": "B", "to": "A", "in which": "an atom of N moves 1.62 Å", "top, eV": 2.53}, {"from": "A", "to": "A", "in which": "the guest moves 2.01 Å", "top, eV": 1.12}]}, "run_times": ["r²SCAN relaxation of the perfect supercell, in our DFT code (128 atoms): 82 s on 16 vCPUs (AMD EPYC).", "r²SCAN single points at the full cutoff, on the fine mesh with a search for lower electronic states, and on the coarse mesh, in our DFT code, 2 runs (127 to 128 atoms): 733 to 827 s each on 32 vCPUs (AMD EPYC).", "single points in PBEsol, RPBE, optB86b-vdW, in our DFT code, 2 runs (127 to 128 atoms): 118 to 195 s each on 8 vCPUs (AMD EPYC).", "relaxations of a reference crystal or molecule in each functional, in our DFT code, 10 runs (1 to 8 atoms): 5 to 110 s each on 8 vCPUs (AMD EPYC).", "a search for forms and paths with the learned potential PET-OMat-S 1.0, which only proposes structures (127 atoms): 1,194 s on 8 vCPUs (AMD EPYC).", "a stretch of the search for the lowest path, which is many r²SCAN relaxations and elastic bands, in our DFT code (127 atoms): 572 s on one H100.", "r²SCAN single points at the full cutoff, on the fine mesh with a search for lower electronic states, and on the coarse mesh, in our DFT code, 8 runs (127 to 128 atoms): 45 to 53 s each on one H100.", "single points in PBEsol, RPBE, optB86b-vdW, in our DFT code, 2 runs (127 to 128 atoms): 15 to 52 s each on one H100.", "a search for single sites' forms with the learned potential PET-OMat-S 1.0, which only proposes structures, 2 runs (127 to 128 atoms): 124 to 426 s each on 4 vCPUs (AMD EPYC).", "r²SCAN relaxations of one site, in our DFT code, 2 runs (127 to 128 atoms): 265 to 466 s each on 8 vCPUs (AMD EPYC, AMD EPYC 9755)."]}